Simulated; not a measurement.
{"formula": "Ag6SiO4(SeO4)", "space_group": "I4_1/amd", "property": "point defect", "of": {"defect": "Si vacancy"}, "method": {"name": "HSE06 supercell at one k-point, with the atoms held where r²SCAN left them after a search in PBEsol, and corrected for its size", "program": "VASP 6.6.1, with our DFT code for the band gap and the permittivities, and pydefect 0.10.1 for the correction", "known_error": "This sort of defect wasn't checked systematically, but donors' levels deeper than 0.1 eV were 0.3 eV from measured ones on average, and anion vacancies' 0.5 eV; those tests had no host whose gap r²SCAN closes."}, "notes": ["Charges from +2 to −4 were calculated, in a supercell of 64 atoms whose images lie 9.9 Å apart. There, at one mean-value k-point, away from Γ, VASP relaxed 42 defect structures with PBEsol, and then, with r²SCAN, the best at each charge that the defect held. A relaxation stops, often at its first step in the second functional, once it is predicted to gain under 4 meV more in the first or 8 meV in the second, and that gain is counted. One that runs out of steps may have up to 50 meV left. The size correction (after Kumagai and Oba) uses a static permittivity of 8.2 to 9.0 by axis, from our DFT code's perturbation theory with r²SCAN. That functional gives this crystal next to no gap, so the permittivity is a rough one, from a coarse k-mesh that avoids the points of high symmetry.", "At a charge of −2 or above, the vacancy's holes can bond the anions around it in many ways. So further starting structures brought those anions together, or moved one towards the empty site. The most promising new structures, if any, were also relaxed in r²SCAN, and count where it finds them clearly lower. A still lower one isn't ruled out.", "Only the nearest neighbours are listed, so longer bonds may be left out.", "The remaining notes are on the crystal's structure and ground state.", "r²SCAN puts Cu's and Ag's filled d levels too high, so such a compound's gap is typically 0.8 to 1.5 eV too narrow, and can close."], "caution": "Some of these results are doubtful; see the notes after them.", "values": {"host_band_gap_eV": 0.81, "stable_charges": [0], "transition_levels": []}, "structure": {"origin_choice": 2, "cell": {"a": 7.024, "c": 18.122}, "sites": [["Ag", "8e", 0, 0.25, 0.111], ["Ag", "16f", 0.2022, 0, 0], ["Si", "4a", 0, 0.75, 0.125], ["Se", "4b", 0, 0.25, 0.375], ["O", "16h", 0, 0.057, 0.4268], ["O", "16h", 0, 0.0577, 0.8231]], "relaxed_in": "r²SCAN", "starting_structure": "a guess, made by putting other elements into another crystal's structure, and relaxing or resizing it with learned potentials"}, "ground_state": {"method": "r²SCAN", "program": "our DFT code", "energy_above_hull_meV_per_atom": 0, "magnetic_order": "none"}, "notes_on_the_results": {"notes": ["VASP then ran HSE06 on two of the defect's structures and on the perfect cell, with the atoms held. Those are the states that were stable in r²SCAN or might become so, and the hybrid hasn't tested any other charge. The valence-band top is the perfect cell's highest level, moved by r²SCAN's step from its k-point to the true top, and the gap of 0.8 eV is HSE06's by our DFT code.", "The defect is neutral at every Fermi level, with no level found in the gap. No positive state was found to be stable in the gap. No negative state was found to be stable in the gap.", "Counting from the valence-band top, the study from r²SCAN's energies, in the same gap, has no level in the gap.", "At a charge of 0, one O atom nearby moves 1.7 Å, into the empty site, and then has 2 O at 1.42 Å.", "At a charge of 0, HSE06 leaves a force of 0.8 eV/Å, net of any in the perfect cell, on an atom, so that state might gain up to some tenths of an eV by relaxing.", "In r²SCAN the crystal's bands meet or nearly do, so its step to the valence-band top is rough."]}, "run_times": {"this_property": ["Our DFT code, r²SCAN single point (32 atoms, 32 k-points): 19 s on 4 vCPUs (AMD EPYC).", "Our DFT code, HSE06 single point, 2 runs (32 atoms, 32 k-points): 2.8 to 3.0 min each on 16 vCPUs (AMD EPYC).", "Our DFT code, HSE06 single point with band energies (32 atoms, 32 k-points, bands at 3 k-points): 2.7 min on 32 vCPUs (AMD EPYC).", "Our DFT code, r²SCAN single point with band energies (32 atoms, 75 k-points, bands at 4 k-points): 11 s on 16 vCPUs (AMD EPYC).", "Our DFT code, r²SCAN DFPT permittivity and Born charges with their ground state (32 atoms, 3×3×3 k-mesh): 12 min on 16 vCPUs (AMD EPYC).", "Our DFT code, r²SCAN DFPT Γ-point phonons with their ground state (32 atoms, 3×3×3 k-mesh): 43 min on 16 vCPUs (AMD EPYC).", "pydefect, finite-size charge corrections, 41 runs: 2 to 3 s each on 4 vCPUs (AMD EPYC), summing to 96 s.", "Its runs, timed or not, include those on the perfect crystal, and the semilocal search for the defect's structures."]}}